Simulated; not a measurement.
{"formula": "SnSe", "space_group": "Pnma", "property": "relaxed structure and ground state", "method": {"name": "OFR2", "program": "VASP 6.6.1", "in_general": "The crystal is relaxed with density functional theory in VASP, a plane-wave PAW code, using OFR2, a meta-GGA functional that takes the density's Laplacian in place of the orbitals' kinetic energy, with spin. DFT starts from a learned potential's guess (PET-MAD or PET-OMat) where that lies near the starting structure, and from the starting structure too where the guess goes far. A few collinear magnetic orders are tried wherever a moment survives, and the relaxation keeps the starting symmetry unless such an order lowers it. All this is at 0 K, for perfectly ordered crystals, without zero-point energy, spin–orbit coupling, a Hubbard U or long-range dispersion forces. VASP gives the energies, forces and stresses, and our own optimiser moves the atoms and the cell, with the stress corrected for the finite cutoff. In our tests 14 of 17 magnets with up to four atoms gave a result, for 4 to 38 core-hours each, and most larger ones hadn't after three hours on 16 CPUs. Its stress missed its energy's slope by enough to move the volumes of elemental H, Mn and Fe by 4 to 5%, and its forces on Zr were noisy by up to 0.08 eV/Å. Two elements that it doesn't take here converged in it to energies that seem too low by over 0.1 eV per atom, and a compound could do the same.", "caveats": ["In our tests this functional took one or more elements, which it isn't run on, to energies that seem too low by over 0.1 eV per atom. A compound could do the same."]}, "structure": {"cell": {"a": 11.438, "b": 4.112, "c": 4.51}, "sites": [["Sn", "4c", 0.1167, 0.25, 0.1144], ["Se", "4c", 0.3545, 0.25, 0.0192]], "relaxed_in": "OFR2", "starting_structure": "a calculated one from the Materials Project", "before_relaxation": {"space_group": "Pnma", "cell": {"a": 11.664, "b": 4.126, "c": 4.701}, "sites": [["Sn", "4c", 0.1188, 0.25, 0.1234], ["Se", "4c", 0.3514, 0.25, 0.0092]]}}, "values": {"volume_Å3_per_atom": 26.52, "density_g_per_cm3": 6.19, "formation_energy_eV_per_atom": -0.444, "band_gap_eV": 0.67, "least_direct_gap_eV": 0.89, "magnetic_order": "none"}, "notes_on_the_results": {"notes": ["Relaxed SnSe: space group Pnma, 8 atoms in the primitive cell, 26.52 Å³ per atom, 6.19 g/cm³", "Neighbours: Sn has 6 Se (3 at 2.75 to 2.77 and 3 at 3.40 to 3.42 Å) and 2 Sn at 3.52 Å. Se has 6 Sn (3 at 2.75 to 2.77 and 3 at 3.40 to 3.42 Å).", "The strongest bonds, judged by their lengths, form layers, and the shortest contact between those is Sn–Se at 3.42 Å.", "Formation energy: −0.444 eV per atom, from grey Sn (space group Fd-3m) and trigonal Se (space group P3_121).", "Magnetism: no moments survive from a start with parallel spins.", "Band gap (OFR2): 0.67 eV, indirect, from a point near k = (0, 0, 0.33) to a point near k = (0, 0.33, 0). The least direct gap is 0.89 eV, at a point near k = (0, 0.31, 0). Here k is in the reciprocal axes of the conventional cell."]}, "run_times": {"this_calculation": ["VASP, OFR2 single point (8 atoms, 24 k-points, spin-polarised, light settings): 1.8 min on 4 vCPUs (Intel Xeon).", "The learned potential PET-OMat, finite-difference Hessian to precondition DFT's relaxation, 2 runs (8 atoms): 7 to 10 s each on 4 vCPUs (Intel Xeon).", "VASP, OFR2 relaxation, 2 runs (8 atoms, 5 steps): 5.1 min (50 k-points) and 6.3 min (100 k-points) on 16 vCPUs (Intel Xeon).", "VASP, OFR2 single point with band energies (8 atoms, 100 k-points, bands at 209 k-points): 4.4 min on 16 vCPUs (Intel Xeon).", "Together these used 4.4 vCPU-hours."]}}